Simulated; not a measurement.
{"title": "SiH₄(g) → SiH₃* + H*, at neighbouring atoms of two dimers in one row (bare Ge and bare Ge) on Ge(001)-2×1", "sort": "dissociative adsorption", "process": "epitaxy on Ge from the vapour, or its doping, pretreatment or contamination", "equation": "SiH₄(g) → SiH₃* + H*", "surface": "Ge(001)-2×1: rows of dimers, eight to a cell. It is clean. The site is neighbouring atoms of two dimers in one row (Ge and Ge), which are bare. In the equation, * marks a group on the surface.", "molecules": ["silane"], "series": [{"series": "dissociative adsorption, as the crystal changes (reaction: SiH₄(g) → SiH₃* + H*; face: (001)-2×1; cover of the other sites: none; site: neighbouring atoms of two dimers in one row)", "what_changes": "the crystal", "here": "Ge, at neighbouring atoms of two dimers in one row (bare Ge and bare Ge)"}, {"series": "dissociative adsorption, as the site changes (reaction: SiH₄(g) → SiH₃* + H*; crystal: Ge; face: (001)-2×1; cover of the other sites: none)", "what_changes": "the site", "here": "at neighbouring atoms of two dimers in one row (bare Ge and bare Ge)"}, {"series": "dissociative adsorption, as the reaction changes (crystal: Ge; face: (001)-2×1; cover of the other sites: none; at neighbouring atoms of two dimers in one row (bare Ge and bare Ge))", "what_changes": "the reaction", "here": "SiH₄(g) → SiH₃* + H*"}, {"series": "dissociative adsorption, as the site's atoms change (reaction: SiH₄(g) → SiH₃* + H*; crystal: Ge; face: (001)-2×1; cover of the other sites: none; site: neighbouring atoms of two dimers in one row)", "what_changes": "the site's atoms", "here": "at neighbouring atoms of two dimers in one row (bare Ge and bare Ge)"}], "method": {"slab": "The slab has 7 atomic layers, and was built at the bulk's r²SCAN+rVV10 lattice constants. Its lowest two layers are held, as is the underside's ending of H. The top's reconstruction and cover were chosen, and weren't tested against others. For this record DFT relaxed all but the 64 held atoms of the slab's 144 (Ge₁₁₂H₃₂), in a periodic cell of 16.00 by 16.00 Å at 90° (2.56 nm²) that is 25 Å high.", "dft": "Plane-wave PAW DFT in our DFT code, with a cutoff of 510 eV (around which the plane waves fade out), the single k-point (0.25, 0.25), Gaussian smearing of 0.02 eV and a dipole correction. Each gas is one molecule in a box, at the same cutoff. Structures were converged on r²SCAN+rVV10's own forces, to 0.03 eV/Å unless a doubt says otherwise, by our optimiser, in which a learned potential only chooses the next point. Each energy is then a single point with a search for lower electronic states, magnetic ones included. The values in HSE06-D3(BJ), rev-vdW-DF2 and RPBE are such single points on r²SCAN+rVV10's structures, and not those methods' own minima or saddles. RPBE has no dispersion term, so can put a state that dispersion binds, as it does a large adsorbed molecule, far too high.", "search": "Paths were searched with the potential PET-MAD (PET-MAD-S 1.6, learned from r²SCAN without spin), with D3(BJ) added. From 2 choices of reacting atoms it relaxed 105 poses with the bonds half made, tried to climb from 16 of them to saddles, and drove the bonds from 10 other starts, and found 14 paths, repeats included. 5 of the lowest paths were then tried in DFT. The record gives one that runs downhill from the gas if there is one, and otherwise the lowest, preferring those without side reactions. Each saddle has a negative curvature in DFT, and was followed down on both sides. A lower path, or another reaction altogether, may exist. Any barrier between the gas and the path's start wasn't searched for in DFT.", "zero_point_terms": "They are harmonic, from the vibrations of 12 atoms at and around the reacting bonds, with all the others held. Each is for r²SCAN+rVV10's own states, and needn't suit a method whose value is between others.", "warnings": "The optimiser's points go through the program's interface for dynamics, which can warn of a trajectory's energy whenever the search jumps to an unrelated structure. A real change of electronic state at a given structure shows against its single point, and is then listed as a doubt."}, "known_errors": ["This sort of step missed our check against measurements. Against 3 measured activation energies of hydrides' and HCl's sticking on Si(001) and Ge(001), with zero-point terms added and the lowest of our mechanisms for each, r²SCAN+rVV10 was off by 0.33 eV on average (98% of their mean size), and too low in each. On the same structures the error was 0.26 eV (77%) in HSE06-D3(BJ), 0.21 eV (62%) in rev-vdW-DF2, 0.19 eV (57%) in RPBE. An apparent activation energy of sticking is only a rough measure of the saddle's energy from the gas.", "In 94 random steps of this kind, a second search with two to four times the tries found a path more than 0.1 eV lower, or one with no barrier, in 6, where barriers averaged 1.0 eV. Six slower ones hadn't ended, and neither search can find a mechanism that wasn't among its routes.", "On our structures, mostly of non-metals, VASP's single points repeated 133 of r²SCAN+rVV10's barriers to 0.008 eV on average (1% of their mean size), and 159 reaction energies to 0.012 eV (1%). A finer k-mesh moved such values by under 0.01 eV on average (under 1%), and by 0.17 eV at most.", "Energies are electronic ones, extrapolated to no smearing, with no zero-point, thermal or entropy terms and no spin–orbit coupling. They hold for this slab and coverage, and the slab's size wasn't varied for this case."], "doubts": ["Some of these results are doubtful; see the notes after them."], "reacting_bonds": {"site_and_mechanism": "SiH₃ goes to a surface Ge atom and H to the other", "bonds_to_form": ["Si145–Ge15", "H146–Ge11"], "bonds_to_break": ["Si145–H146"]}, "outcome": "One saddle was found on the path.", "values": [{"quantity": "barrier", "definition": "The energy of the saddle less that of the path's start.", "eV": {"r²SCAN+rVV10": 0.61, "HSE06-D3(BJ)": 0.73, "rev-vdW-DF2": 0.62, "RPBE": 0.48}, "agreement": "The slab's 3 methods with dispersion span 0.12 eV, or 20% of r²SCAN+rVV10's value.", "zero_point_term_to_add_eV": {"r²SCAN+rVV10": -0.06}}, {"quantity": "saddle's energy from the gas", "definition": "The energy of the saddle less that of the reactants apart. It's negative where the saddle lies below the gas's level.", "eV": {"r²SCAN+rVV10": 0.24, "HSE06-D3(BJ)": 0.25, "rev-vdW-DF2": 0.33, "RPBE": 0.7}, "agreement": "The slab's 3 methods with dispersion agree on the sign, and span 0.09 eV, or 38% of r²SCAN+rVV10's value. RPBE, without dispersion, has the same sign as r²SCAN+rVV10.", "zero_point_term_to_add_eV": {"r²SCAN+rVV10": -0.02}}, {"quantity": "reverse barrier", "definition": "The energy of the saddle less that of the path's end.", "eV": {"r²SCAN+rVV10": 1.56, "HSE06-D3(BJ)": 1.61, "rev-vdW-DF2": 1.31, "RPBE": 1.34}, "agreement": "The slab's 3 methods with dispersion span 0.30 eV, or 19% of r²SCAN+rVV10's value.", "zero_point_term_to_add_eV": {"r²SCAN+rVV10": -0.06}}, {"quantity": "largest rise", "definition": "Each method's own largest rise from one state to a later one, between the reactants and the products, among the states that it calculated. In r²SCAN+rVV10 it's from the path's start to the saddle.", "eV": {"r²SCAN+rVV10": 0.61, "HSE06-D3(BJ)": 0.73, "rev-vdW-DF2": 0.62, "RPBE": 0.7}, "agreement": "The slab's 3 methods with dispersion span 0.12 eV, or 20% of r²SCAN+rVV10's value.", "zero_point_term_to_add_eV": {"r²SCAN+rVV10": -0.06}}, {"quantity": "adsorption energy", "definition": "The energy of the path's start less that of the reactants apart. It's negative where the gas binds, before it reacts. Only places near the reacting sites were searched.", "eV": {"r²SCAN+rVV10": -0.37, "HSE06-D3(BJ)": -0.48, "rev-vdW-DF2": -0.28, "RPBE": 0.22}, "agreement": "The slab's 3 methods with dispersion agree on the sign, and span 0.20 eV, or 54% of r²SCAN+rVV10's value. RPBE, without dispersion, has the opposite sign to r²SCAN+rVV10.", "zero_point_term_to_add_eV": {"r²SCAN+rVV10": 0.03}}, {"quantity": "reaction energy", "definition": "The energy of the path's end less that of the reactants apart. It's negative where the step releases energy. The product is the minimum in which this path ends, and may not be the lowest.", "eV": {"r²SCAN+rVV10": -1.32, "HSE06-D3(BJ)": -1.35, "rev-vdW-DF2": -0.98, "RPBE": -0.64}, "agreement": "The slab's 3 methods with dispersion agree on the sign, and span 0.37 eV, or 28% of r²SCAN+rVV10's value. RPBE, without dispersion, has the same sign as r²SCAN+rVV10.", "zero_point_term_to_add_eV": {"r²SCAN+rVV10": 0.04}}], "rate_constants": {"about": "log₁₀ of rates in s⁻¹ over one saddle at one site, by harmonic transition-state theory. Each takes its method's energies, and r²SCAN+rVV10's quantum vibrations of the atoms that the zero-point terms cover, with those under 50 cm⁻¹ raised to that. The spread is that of the methods with dispersion. It isn't the whole error, since tunnelling, other paths, anharmonic motion and the other atoms' entropy are left out. None is given where a barrier is too low for the theory, or from a molecule that the method binds by under 3kT. They haven't been checked against measurements, and aren't rates of growth or etching.", "tables": [{"of": "From the gas over the saddle. It's for a free site and an ideal gas at 1 Torr, and holds while adsorbed molecules mostly desorb again. None is given where they would mostly fill the site.", "rates": [{"celsius": 300, "log10_per_second": {"r²SCAN+rVV10": 0.6, "HSE06-D3(BJ)": 0.5, "rev-vdW-DF2": -0.2, "RPBE": -3.4}, "spread_in_decades": 0.8}, {"celsius": 400, "log10_per_second": {"r²SCAN+rVV10": 0.9, "HSE06-D3(BJ)": 0.9, "rev-vdW-DF2": 0.3, "RPBE": -2.5}, "spread_in_decades": 0.6}, {"celsius": 500, "log10_per_second": {"r²SCAN+rVV10": 1.2, "HSE06-D3(BJ)": 1.2, "rev-vdW-DF2": 0.6, "RPBE": -1.7}, "spread_in_decades": 0.6}]}, {"of": "From the path's start over the saddle. The molecule can desorb instead, so this doesn't rank gases by how readily they react.", "rates": [{"celsius": 300, "log10_per_second": {"r²SCAN+rVV10": 7.1, "HSE06-D3(BJ)": 6.0, "rev-vdW-DF2": 7.0, "RPBE": null}, "spread_in_decades": 1.1}, {"celsius": 400, "log10_per_second": {"r²SCAN+rVV10": 7.8, "HSE06-D3(BJ)": 6.9, "rev-vdW-DF2": 7.7, "RPBE": null}, "spread_in_decades": 0.9}, {"celsius": 500, "log10_per_second": {"r²SCAN+rVV10": 8.4, "HSE06-D3(BJ)": 7.6, "rev-vdW-DF2": 8.3, "RPBE": null}, "spread_in_decades": 0.8}]}, {"of": "Backwards from the path's end over the saddle.", "rates": [{"celsius": 300, "log10_per_second": {"r²SCAN+rVV10": -0.7, "HSE06-D3(BJ)": -1.1, "rev-vdW-DF2": 1.5, "RPBE": 1.3}, "spread_in_decades": 2.6}, {"celsius": 400, "log10_per_second": {"r²SCAN+rVV10": 1.3, "HSE06-D3(BJ)": 1.0, "rev-vdW-DF2": 3.2, "RPBE": 2.9}, "spread_in_decades": 2.2}, {"celsius": 500, "log10_per_second": {"r²SCAN+rVV10": 2.8, "HSE06-D3(BJ)": 2.5, "rev-vdW-DF2": 4.4, "RPBE": 4.2}, "spread_in_decades": 1.9}]}]}, "notes": ["HSE06-D3(BJ)'s values are less sure, since the program warned of the path's start (dispersion reference change)."], "states": {"about": "All of these are r²SCAN+rVV10's, unless a key names another method. An atom's number is its place in the cell, and a bonded neighbour is any atom within about 1.3 times the sum of the covalent radii, which at a saddle can be a mere contact. Energies count from the surface before the step, with any arriving gas far away. An imaginary wavenumber is from DFT's curvature along a direction that the optimiser's model gave, so its size is a lower limit. Stiff vibrations are the harmonic ones above 1300 cm⁻¹, of the atoms around the reacting bonds alone. Bader's charges are left out where their basins were doubtful, and on a slab with covalent bonds between like atoms, where their signs can mislead. Löwdin's are on another scale, and are too positive by the electrons that their orbitals miss, as their mean shows. A slab's gap and edges are those of the whole thin slab at its k-points, surface states and underside included, so they aren't the material's own. Those points omit Γ, so they can overstate even the slab's gap, and serve only to compare states. Where a molecule has no bound empty level, its LUMO is a state of its box. The dipole is the whole cell's, and is positive where its positive end is on top.", "in_order": [{"state": "the surface before the step", "is": "a minimum", "bonded_neighbours_Å": {"Ge11": "Ge27 2.44, Ge23 2.44, Ge12 2.53", "Ge15": "Ge27 2.53, Ge31 2.53, Ge16 2.53"}, "loewdin_charges_e": {"Ge11": 0.2, "Ge15": -0.09, "mean of all atoms": 0.03}, "gap_eV": {"r²SCAN+rVV10": 0.72, "HSE06-D3(BJ)": 1.07}, "band_edges_from_the_vacuum_eV": {"r²SCAN+rVV10": {"highest_filled": -5.14, "lowest_empty": -4.41}, "HSE06-D3(BJ)": {"highest_filled": -5.23, "lowest_empty": -4.15}}, "dipole_e_Å": -0.1}, {"state": "the arriving gas", "is": "a molecule of SiH₄", "lengths_Å": {"Si145–H146": 1.48}, "stiff_vibrations_per_cm": [2237, 2242, 2243, 2244], "bonded_neighbours_Å": {"Si145": "H148 1.48, H147 1.48, H146 1.48, H149 1.48", "H146": "Si145 1.48"}, "loewdin_charges_e": {"Si145": 0.56, "H146": -0.08, "mean of all atoms": 0.05}, "homo_lumo_gap_eV": {"r²SCAN+rVV10": 8.81, "HSE06-D3(BJ)": 9.0}}, {"state": "the path's start", "is": "a minimum", "energy_eV": -0.37, "lengths_Å": {"Si145–Ge15": 4.65, "H146–Ge11": 2.02, "Si145–H146": 1.53}, "stiff_vibrations_per_cm": [1894, 2234, 2259, 2271], "bonded_neighbours_Å": {"Ge11": "Ge23 2.46, Ge27 2.46, Ge12 2.56", "Ge15": "Ge27 2.52, Ge16 2.53, Ge31 2.53", "Si145": "H148 1.48, H147 1.48, H149 1.48, H146 1.53", "H146": "Si145 1.53"}, "loewdin_charges_e": {"Ge11": 0.18, "Ge15": -0.12, "Si145": 0.62, "H146": -0.08, "mean of all atoms": 0.03}, "gap_eV": {"r²SCAN+rVV10": 0.74, "HSE06-D3(BJ)": 1.09}, "dipole_e_Å": 0.09}, {"state": "the saddle", "is": "a saddle", "energy_eV": 0.24, "lengths_Å": {"Si145–Ge15": 2.79, "H146–Ge11": 1.82, "Si145–H146": 1.71}, "angles_deg": {"H146–Si145–Ge15": 74, "Si145–H146–Ge11": 166}, "imaginary_wavenumber_per_cm": 332, "stiff_vibrations_per_cm": [1322, 2143, 2171, 2201], "bonded_neighbours_Å": {"Ge11": "H146 1.82, Ge27 2.43, Ge23 2.51, Ge12 2.59", "Ge15": "Ge27 2.44, Ge16 2.51, Ge31 2.52, Si145 2.79", "Si145": "H147 1.49, H149 1.49, H148 1.49, H146 1.71, Ge15 2.79", "H146": "Si145 1.71, Ge11 1.82"}, "loewdin_charges_e": {"Ge11": 0.13, "Ge15": -0.06, "Si145": 0.5, "H146": -0.09, "mean of all atoms": 0.03}, "gap_eV": {"r²SCAN+rVV10": 0.76, "HSE06-D3(BJ)": 1.1}, "dipole_e_Å": -0.13}, {"state": "the path's end", "is": "a minimum", "energy_eV": -1.32, "lengths_Å": {"Si145–Ge15": 2.37, "H146–Ge11": 1.55, "Si145–H146": 4.19}, "stiff_vibrations_per_cm": [2021, 2204, 2215, 2223], "bonded_neighbours_Å": {"Ge11": "H146 1.55, Ge27 2.46, Ge23 2.46, Ge12 2.58", "Ge15": "Si145 2.37, Ge31 2.45, Ge27 2.46, Ge16 2.50", "Si145": "H148 1.48, H149 1.49, H147 1.49, Ge15 2.37", "H146": "Ge11 1.55"}, "loewdin_charges_e": {"Ge11": 0.06, "Ge15": -0.03, "Si145": 0.45, "H146": -0.03, "mean of all atoms": 0.03}, "gap_eV": {"r²SCAN+rVV10": 0.73, "HSE06-D3(BJ)": 1.07}, "dipole_e_Å": -0.05}]}, "structures": {"about": "Positions in Å of the reacting groups and the atoms that hold them, with the vacuum along +z. The slab is periodic in its plane, so two bonded atoms may be printed a cell apart. The minima and saddles are r²SCAN+rVV10's.", "the path's start": "Ge11 8.96 8.00 14.99; Ge12 11.41 8.00 15.76; Ge15 8.62 11.98 15.73; Ge16 11.01 11.99 14.91; Ge23 8.11 5.87 14.09; Ge27 8.11 10.13 14.10; Ge31 8.09 13.87 14.13; Si145 6.76 8.00 17.24; H146 8.25 7.99 16.88; H147 6.19 9.24 16.67; H148 6.18 6.77 16.66; H149 6.71 7.99 18.72", "the saddle": "Ge11 8.89 8.14 15.17; Ge12 11.40 8.04 15.78; Ge15 8.65 11.79 15.45; Ge16 11.09 11.96 14.88; Ge23 8.08 5.95 14.23; Ge27 8.13 10.03 13.84; Ge31 8.04 13.88 14.19; Si145 7.67 10.33 17.62; H146 8.39 9.18 16.58; H147 6.29 10.45 17.08; H148 7.68 9.23 18.63; H149 8.02 11.51 18.45", "the path's end": "Ge11 8.80 7.97 15.37; Ge12 11.35 7.99 15.79; Ge15 8.72 11.99 15.28; Ge16 11.19 11.98 14.88; Ge23 8.12 5.95 14.14; Ge27 8.09 9.93 14.09; Ge31 8.06 14.00 14.04; Si145 8.14 12.12 17.58; H146 8.08 8.01 16.74; H147 6.65 12.13 17.69; H148 8.68 10.95 18.32; H149 8.68 13.38 18.15"}, "notes_on_the_results": {"doubts": ["Another proposed path, which might be lower, came to nothing in DFT. A fragment took another site first."]}, "run_times": ["relaxations with the learned potential PET-MAD and D3(BJ) (144 atoms): 27 s on 8 vCPUs (AMD EPYC).", "r²SCAN+rVV10 relaxation in our DFT code, with the learned potential PET-MAD choosing the steps, 8 runs (144 to 151 atoms): 69 to 813 s each on 16 vCPUs (AMD EPYC, Intel Xeon).", "r²SCAN+rVV10 single point in our DFT code, with a search for lower electronic states, 9 runs (144 to 149 atoms): 153 to 464 s each on 16 vCPUs (AMD EPYC, Intel Xeon).", "search for the step's paths with the learned potential PET-MAD and D3(BJ) (149 atoms): 1,387 s on 16 vCPUs (AMD EPYC).", "r²SCAN+rVV10 relaxation of a molecule in our DFT code, with the learned potential PET-MAD choosing the steps (5 atoms): 19 s on 8 vCPUs (AMD EPYC).", "r²SCAN+rVV10 single point of a molecule in our DFT code, with a search for lower electronic states (5 atoms): 20 s on 8 vCPUs (AMD EPYC).", "r²SCAN+rVV10 search for saddles and their ends in our DFT code, with the learned potential PET-MAD choosing the steps (149 atoms): 14,627 s on 16 vCPUs (AMD EPYC).", "rev-vdW-DF2 single point of a molecule in our DFT code, with a search for lower electronic states (5 atoms): 10 s on 8 vCPUs (AMD EPYC).", "RPBE single point of a molecule in our DFT code, with a search for lower electronic states (5 atoms): 6 s on 8 vCPUs (AMD EPYC).", "HSE06-D3(BJ) single point of a molecule in our DFT code, with a search for lower electronic states (5 atoms): 15 s on 8 vCPUs (AMD EPYC).", "rev-vdW-DF2 single point in our DFT code, with a search for lower electronic states (144 atoms): 121 s on 16 vCPUs (AMD EPYC).", "RPBE single point in our DFT code, with a search for lower electronic states (144 atoms): 123 s on 16 vCPUs (AMD EPYC).", "HSE06-D3(BJ) single point in our DFT code, with a search for lower electronic states (144 atoms): 33 s on one H200.", "rev-vdW-DF2 single points on 3 structures in our DFT code, with a search for lower electronic states (149 atoms): 660 s on 16 vCPUs (AMD EPYC).", "RPBE single points on 3 structures in our DFT code, with a search for lower electronic states (149 atoms): 496 s on 16 vCPUs (AMD EPYC).", "HSE06-D3(BJ) single points on 3 structures in our DFT code, with a search for lower electronic states (149 atoms): 104 s on one H200.", "r²SCAN+rVV10 force constants by finite differences in our DFT code, 4 runs (144 to 149 atoms): 932 to 2,297 s each on 16 vCPUs (AMD EPYC).", "r²SCAN+rVV10 force constants by finite differences in our DFT code (5 atoms): 48 s on 8 vCPUs (AMD EPYC)."]}